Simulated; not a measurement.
{"formula": "Sc2Mo3Ge4", "space_group": "Pnma", "property": "surface energy and work function", "of": {"face": "(0 1 0)", "termination": "Ge, with Sc at 0.58 Å beneath it as cut"}, "method": {"name": "r²SCAN on a slab", "program": "dft", "known_error": "In our r²SCAN tests, work functions were 0.2 eV too low on average and up to 0.7 (37 faces of 16 crystals), and five elements' mean surface energies within 21% of measurement; compounds' are untested."}, "notes": ["The surface stress is rough: in our test on one face of a metal, it went from 0.8 to 1.9 N/m with the mesh and the thickness.", "The slab is bare and stoichiometric. A learned potential (PET-OMat) chose its cut and starting positions, from which r²SCAN relaxed it. A reconstruction may have been missed, and no other thickness was tried."], "values": {"surface_energy_J_per_m2": 1.66, "work_function_eV": 4.4, "tensile_surface_stress_averaged_over_directions_N_per_m": 3.2, "outer_atoms_move_out_from_slab_middle_A": {"Ge": 0.06}}, "structure": {"cell": {"a": 6.688, "b": 12.852, "c": 6.897}, "sites": [["Sc", "8d", 0.0105, 0.0905, 0.1734], ["Mo", "4c", 0.1634, 0.25, 0.5029], ["Mo", "8d", 0.1702, 0.6256, 0.343], ["Ge", "4c", 0.0292, 0.25, 0.8779], ["Ge", "4c", 0.3072, 0.25, 0.1524], ["Ge", "8d", 0.1757, 0.0456, 0.5418]], "relaxed_in": "r²SCAN", "starting_structure": "a calculated one from the Materials Project", "slab": {"atoms": 36, "thickness_A": 12.9, "surface_cell": {"a": 6.69, "b": 6.9, "gamma": 90.0}}}, "ground_state": {"method": "r²SCAN", "program": "dft", "energy_above_hull_meV_per_atom": 0, "magnetic_order": "none"}, "notes_on_the_results": {"notes": ["The cut breaks 17.3 Sc–Ge (2.88 to 2.91 Å), 8.7 Mo–Ge (2.59 Å), 8.7 Sc–Mo (3.20 Å), 4.3 Ge–Ge (2.69 Å) and 4.3 Sc–Sc (3.34 Å) bonds per nm², for the two new faces together."]}, "run_times": {"this_property": ["The learned potential PET-OMat, first guess at the structure, which DFT may not use (36 atoms): 10 s on 4 vCPUs (Intel Xeon).", "The learned potential PET-OMat, screening and relaxations of candidate slabs, 4 runs (at most 112 atoms): from 43 s (1 face) to 3.0 min (12 faces) on 16 vCPUs, summing to 5.4 min.", "r²SCAN relaxation in a fixed cell, 4 runs (cell with vacuum): from 44 s (36 atoms, 36 k-points, 5 steps) to 3.6 min (72 atoms, 18 k-points, 6 steps) on 16 vCPUs, summing to 7.5 min.", "r²SCAN single point, 7 runs: from 36 s (36 atoms, 72 k-points, cell with vacuum) to 4.0 min (72 atoms, 40 k-points, cell with vacuum) on 16 vCPUs, summing to 15 min.", "Together these used 7.3 vCPU-hours.", "These runs were for 4 cuts of its faces together."]}}